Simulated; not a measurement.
{"formula": "BaGd2ZnO5", "space_group": "Pnma", "property": "refractive index and optical absorption", "method": {"name": "r²SCAN by independent particles, moved to HSE06's gap, without excitons, local fields, phonons or spin–orbit coupling", "program": "dft", "known_error": "We have no test on magnets, and in our tests on 54 other crystals with direct gaps over 1.2 eV, it missed the refractive index measured below the gap by 3% on average."}, "notes": ["In a magnet one shift for all transitions is crude, and those within an ion's own shell, which colour many such crystals, are missing. r²SCAN misplaces the f levels of Gd, so the transitions from or to them are unreliable.", "The remaining notes are on the crystal's structure and ground state.", "The gap in r²SCAN is typically 20 to 30% too narrow, by our tests.", "r²SCAN can choose the wrong magnetic order, or give one to a crystal that really has none."], "caution": "The crystal's structure or ground state is in some doubt; see the notes after the results.", "structure": {"cell": {"a": 12.468, "b": 5.768, "c": 7.15}, "sites": [["Ba", "4c", 0.0998, 0.25, 0.0764], ["Gd", "4c", 0.2075, 0.25, 0.6189], ["Gd", "4c", 0.4254, 0.25, 0.8987], ["Zn", "4c", 0.3498, 0.25, 0.3087], ["O", "4c", 0.4006, 0.25, 0.5699], ["O", "8d", 0.0654, 0.5049, 0.668], ["O", "8d", 0.2248, 0.0035, 0.3551]], "relaxed_in": "r²SCAN", "starting_structure": "a measured one from the Crystallography Open Database"}, "values": {"refractive_index_at_long_wavelengths": 2.03, "electronic_permittivity": 4.1, "refractive_index_at_589_nm": 2.06, "refractive_index_at_589_nm_by_polarisation": {"along a": 2.08, "along b": 2.06, "along c": 2.06}, "birefringence_at_long_wavelengths": 0.02, "birefringence_at_589_nm": 0.022, "abbe_number": 39, "onset_of_direct_absorption_at_1_per_μm_eV": 5.09, "onset_above_band_gap_eV": 0.52, "onset_of_direct_absorption_at_10_per_μm_eV": 5.74, "direct_absorption_at_589_nm_per_μm": 0, "efficiency_of_an_ideal_solar_cell_0.5_μm_thick_by_direct_absorption_percent": 0.0}, "ground_state": {"method": "r²SCAN", "program": "dft", "energy_above_hull_meV_per_atom": 0, "magnetic_order": "antiferromagnetic", "kind_of_order_is_decided_in_this_method": false}, "notes_on_the_results": {"notes": ["Every transition is moved up by 1.09 eV, which makes the least direct gap 4.57 eV, as in HSE06. That is also its band gap.", "The transition across r²SCAN's least direct gap, at Γ, is forbidden or nearly so: its Kane energy 2|p|²/m is under 0.01 eV. The first transition at that point whose mean Kane energy is 1 eV or more lies 0.65 eV higher.", "Direct absorption that is under 1 per μm, but can still matter in a thick piece, begins at the least direct gap of 4.57 eV.", "Some polarisation reaches 1 per μm at 4.99 eV, and at 5.36 eV all of them do, a spread of 0.36 eV. By axis, it is first reached at 5.22 eV along a, 4.99 eV along b and 5.36 eV along c.", "Up to 12 eV, the mean ε₂, smoothed by 0.1 eV, has a peak of 5.4 at 9.6 eV.", "The onsets share the error of HSE06's gap. In our tests on crystals other than halides to which it gave 4 to 6 eV, HSE06 missed 14 measured band gaps by 0.4 eV on average, nearly always too narrow, and 28 edges of absorption by as much, either way.", "The remaining notes are on the crystal's structure and ground state.", "The magnetic order is undecided, since the lowest states are too close to rank with confidence."]}, "run_times": {"this_property": ["HSE06 single point with band energies (36 atoms, 18 k-points, bands at 6 k-points, spin-polarised): 1.9 min on 32 vCPUs (AMD EPYC).", "r²SCAN single point with independent-particle optics (36 atoms, 80 k-points, 40-point k-mesh for the optics, 401 bands, k·p interpolation between the k-points, spin-polarised): 5.3 min on 16 vCPUs (AMD EPYC).", "r²SCAN single point with independent-particle optics (36 atoms, 80 k-points, 1 k-point for the optics, 173 empty bands, spin-polarised): 3.9 min on 16 vCPUs (AMD EPYC).", "Together these used 3.5 vCPU-hours."]}}